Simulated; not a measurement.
{"material": "amorphous SiO₂/largely crystalline HfO₂ with an oxide layer of 75% Sr and 25% La", "family": "dipole layers between amorphous silica and largely crystalline hafnia", "design": {"dopant": "La", "codopant": "Sr", "share": 75}, "added_cations_1e14_per_cm2": {"La": 1.81, "Sr": 5.44}, "method": "Learned potentials made this structure. NEP89 quenched the two films, and PET-MAD relaxed them, and then, with every mass set to 25 u, melted the middle of the stack at 5000 K, held it at 3200 K for 4.5 ps, cooled it to 1400 K in 9 ps and then to 100 K, and relaxed it. r²SCAN at 500 eV (PAW, Γ point, dipole correction) then relaxed it for up to 12 steps, towards 0.12 eV/Å. Atoms tagged 0 stayed where the potentials put them, and those tagged 2 moved as one body. The undoped stacks' and crystalline oxides' values were calculated beforehand in the DFT code, with the same PAW files. A threshold shift is the vacuum step of a blank, which is the same stack with a layer of HfO₂, less this stack's.", "check_against_measurements": "This method missed its check: for six elements, differences between mean shifts were 0.32 V off, where 0.25 was allowed and predicting no change gives 0.44. That supports a large change's direction, and not its size. The other quantities are unchecked. Measured with Sr alone, in other stacks: the most negative of five caps of unknown dose (Kirsch et al., Applied Physics Letters, 2008), whose shifts were 0.25 to 0.6 V in size (Sivasubramani et al., VLSI Symposium 2007).", "limits": "There is no silicon channel, gate metal or fixed charge, and the layer was put at the interface by hand. The potentials have no explicit long-range electrostatics. PET-MAD's energies favour large dipoles more than r²SCAN's do, so it probably exaggerates differences between layers. The slab's free faces can set its gap. The melt's height is fixed by an assumed volume for each oxide, which the added thickness mostly repeats.", "note": "This is one small glass. Its step scatters from glass to glass by 0.6 to 1.2 V, depending on the layer, so only the mean of many is a prediction. A state's shares are as the DFT code divides it among the atoms, and another division would give other shares.", "zero_of_the_shifts": "The blank only adds HfO₂ to HfO₂, which should shift nothing, yet its vacuum step lies 0.26 ± 0.05 V from that of the stack with no layer, for an unknown cause. So the zero of these shifts is unsure by about that much, and those from the blank were mostly more negative than the measured ones.", "threshold_shift_of_all_cells_V": {"mean": -1.017, "standard_error": 0.077, "cells": 128, "mean_from_the_stack_with_no_layer": -0.752}, "r2SCAN": {"vacuum_step_hafnia_less_silica_eV": -0.824, "slab_gap_eV": 4.409, "highest_filled_state_shares": {"Si": 0.01, "O": 0.96, "Hf": 0.02, "La": 0.0, "Sr": 0.01}, "lowest_empty_state_shares": {"Si": 0.0, "O": 0.39, "Hf": 0.61, "La": 0.0, "Sr": 0.0}, "threshold_shift_V": -0.684, "largest_force_left_eV_per_angstrom": 0.042, "dopants": {"La": {"effective_coordination_number": 5.83, "oxygen_bond_angstrom": 2.472, "share_of_its_oxygens_on_Si": 0.69, "share_of_its_oxygens_on_Hf": 0.31}, "Sr": {"effective_coordination_number": 4.88, "oxygen_bond_angstrom": 2.54, "share_of_its_oxygens_on_Si": 0.41, "share_of_its_oxygens_on_Hf": 0.59}}, "Si_O_Si_bridges": 44, "oxygens_on_one_Si": 9, "O_O_bonds": 0}, "structure_from_the_learned_potentials": {"cell_angstrom": [10.5, 10.5, 29.0], "elements": "Si O O O O O O Si O Si O O Si O Si Si O O O O O O O Si O Si Si Si O Si O O Si O Si O O O Si Si O O O O O O Si Si O O O O O O Si Si O O O O O Si Si O O O O Si O Si O Si O Hf Hf O Hf Hf Hf O O Hf Hf O O Hf Hf O Hf O O O O O O O Hf O Hf Hf O O O Hf O O O O O O Hf O O Hf O O O Hf O O O Hf O O O Hf O Hf O O O O O O O Hf Hf O Hf Hf O O O O O O La Sr Sr O O O Sr O O O Sr O Sr Sr La", "tags": "00010101010100010110011010101001110000010110100111100011001011001011111012222121222122121121212221111221221122111111122222211221112121211221211111111111111111111", "positions_angstrom": [[4.192, 7.309, 6.184], [10.113, 2.678, 6.86], [5.676, 0.878, 5.062], [4.029, 4.589, 12.189], [7.445, 2.252, 6.567], [4.012, 7.275, 12.137], [2.158, 2.069, 6.338], [4.902, 0.987, 13.337], [2.629, 6.923, 5.956], [10.355, 0.999, 11.547], [1.363, 6.406, 8.284], [2.572, 5.821, 10.508], [7.486, 5.762, 8.518], [6.693, 7.176, 8.405], [5.198, 10.013, 5.881], [8.426, 0.276, 9.691], [8.448, 8.192, 6.317], [7.76, 5.233, 10.012], [8.842, 7.108, 11.646], [10.499, 6.681, 5.917], [5.989, 3.708, 5.194], [3.075, 2.739, 10.834], [0.77, 7.653, 10.642], [3.377, 1.341, 7.134], [2.11, 9.61, 14.538], [1.363, 6.176, 6.657], [0.603, 9.846, 13.982], [5.959, 2.256, 5.944], [4.74, 10.119, 12.525], [1.162, 3.162, 7.02], [6.44, 9.789, 6.902], [6.685, 5.948, 12.35], [1.206, 6.241, 9.852], [9.032, 1.773, 12.154], [8.837, 1.728, 7.165], [5.156, 6.067, 5.824], [8.263, 9.516, 8.72], [6.666, 4.734, 7.564], [5.213, 7.354, 9.022], [0.156, 4.678, 11.917], [4.788, 8.552, 5.278], [6.304, 1.844, 12.886], [4.965, 6.005, 9.925], [4.737, 2.256, 7.044], [7.202, 0.526, 10.739], [1.644, 3.34, 8.576], [6.424, 5.077, 5.97], [7.578, 0.97, 12.292], [0.066, 8.555, 13.12], [3.576, 1.918, 13.09], [1.207, 3.552, 12.33], [8.926, 6.031, 7.835], [8.643, 1.626, 8.772], [3.774, 10.405, 6.55], [2.935, 3.38, 12.546], [8.008, 5.616, 11.575], [4.245, 7.67, 7.781], [7.83, 5.786, 5.469], [5.172, 8.604, 10.023], [1.404, 4.589, 6.333], [9.056, 4.513, 12.245], [10.396, 7.422, 12.03], [8.938, 6.659, 6.324], [8.978, 0.225, 6.552], [0.774, 0.472, 12.763], [2.813, 1.052, 8.631], [0.151, 5.102, 10.334], [2.127, 2.24, 9.671], [0.805, 1.615, 10.388], [4.004, 5.911, 11.261], [9.666, 10.312, 10.656], [8.029, 9.513, 7.11], [4.607, 5.699, 15.757], [9.582, 1.536, 23.511], [4.335, 9.37, 22.41], [0.836, 7.931, 23.935], [6.083, 1.534, 23.512], [0.84, 3.352, 18.423], [9.582, 6.786, 23.51], [4.66, 1.358, 19.147], [2.584, 8.253, 22.118], [7.832, 9.372, 22.414], [2.584, 6.782, 23.507], [4.313, 6.786, 19.784], [0.83, 5.49, 23.877], [0.834, 4.119, 22.409], [9.637, 5.703, 19.863], [7.828, 5.492, 23.884], [2.704, 0.198, 19.568], [9.925, 1.988, 18.79], [7.834, 2.685, 23.938], [0.854, 10.011, 20.181], [6.084, 3.005, 22.122], [7.553, 5.142, 15.36], [7.835, 7.934, 23.938], [4.333, 7.931, 23.936], [7.832, 4.122, 22.412], [0.802, 6.842, 19.367], [7.753, 8.265, 18.382], [6.053, 0.076, 19.759], [7.826, 9.492, 20.309], [2.584, 3.002, 22.117], [4.331, 2.682, 23.936], [6.058, 5.698, 19.704], [7.829, 0.243, 23.886], [9.572, 0.283, 21.927], [2.303, 2.164, 19.113], [9.356, 9.565, 18.204], [0.836, 2.681, 23.935], [2.579, 0.278, 21.925], [2.587, 5.927, 19.877], [7.912, 4.342, 20.262], [7.984, 6.848, 19.828], [4.188, 3.185, 18.641], [2.644, 4.714, 18.236], [6.417, 9.674, 18.025], [2.453, 10.224, 17.664], [0.834, 9.369, 22.41], [9.582, 8.257, 22.122], [6.079, 0.282, 21.926], [0.83, 0.24, 23.879], [4.333, 4.12, 22.409], [2.58, 5.528, 21.925], [7.588, 1.46, 19.628], [2.763, 3.897, 14.203], [6.084, 6.783, 23.511], [6.078, 5.531, 21.924], [6.499, 6.635, 15.945], [0.812, 4.377, 20.274], [4.288, 4.331, 20.316], [4.334, 0.24, 23.882], [5.973, 8.026, 14.63], [6.084, 8.256, 22.123], [4.286, 9.608, 20.295], [9.571, 5.532, 21.925], [7.972, 3.028, 18.444], [9.459, 0.265, 19.764], [9.583, 3.007, 22.122], [2.584, 1.533, 23.509], [2.814, 4.743, 15.985], [4.333, 5.489, 23.881], [8.286, 7.708, 16.537], [6.279, 6.778, 17.977], [3.97, 2.992, 16.659], [9.559, 4.567, 18.131], [1.63, 6.343, 15.859], [2.71, 1.203, 15.774], [0.725, 8.531, 17.09], [3.186, 9.496, 10.841], [7.656, 2.264, 16.701], [6.073, 4.032, 18.414], [10.197, 10.2, 15.234], [7.729, 10.342, 15.744], [7.707, 10.18, 13.223], [1.161, 3.336, 16.456], [4.979, 0.864, 14.949], [9.897, 5.1, 15.543], [0.503, 6.066, 12.755], [6.017, 3.331, 15.22], [3.503, 7.612, 14.461], [6.384, 8.318, 12.327]]}, "structure_after_r2SCAN": {"cell_angstrom": [10.5, 10.5, 29.0], "elements": "Si O O O O O O Si O Si O O Si O Si Si O O O O O O O Si O Si Si Si O Si O O Si O Si O O O Si Si O O O O O O Si Si O O O O O O Si Si O O O O O Si Si O O O O Si O Si O Si O Hf Hf O Hf Hf Hf O O Hf Hf O O Hf Hf O Hf O O O O O O O Hf O Hf Hf O O O Hf O O O O O O Hf O O Hf O O O Hf O O O Hf O O O Hf O Hf O O O O O O O Hf Hf O Hf Hf O O O O O O La Sr Sr O O O Sr O O O Sr O Sr Sr La", "tags": "00010101010100010110011010101001110000010110100111100011001011001011111012222121222122121121212221111221221122111111122222211221112121211221211111111111111111111", "positions_angstrom": [[4.192, 7.309, 6.184], [10.113, 2.678, 6.86], [5.676, 0.878, 5.062], [4.114, 4.52, 12.047], [7.445, 2.252, 6.567], [4.004, 7.274, 12.105], [2.158, 2.069, 6.338], [4.903, 1.019, 13.272], [2.629, 6.923, 5.956], [10.331, 1.035, 11.476], [1.363, 6.406, 8.284], [2.557, 5.788, 10.514], [7.486, 5.762, 8.518], [6.693, 7.176, 8.405], [5.198, 10.013, 5.881], [8.412, 0.281, 9.673], [8.448, 8.192, 6.317], [7.75, 5.231, 10.006], [8.842, 7.126, 11.613], [10.499, 6.681, 5.917], [5.989, 3.708, 5.194], [3.06, 2.66, 10.827], [0.779, 7.658, 10.618], [3.377, 1.341, 7.134], [2.14, 9.703, 14.417], [1.363, 6.176, 6.657], [0.628, 9.916, 13.886], [5.959, 2.256, 5.944], [4.728, 10.165, 12.44], [1.162, 3.162, 7.02], [6.44, 9.789, 6.902], [6.666, 5.989, 12.318], [1.205, 6.236, 9.85], [9.012, 1.836, 12.048], [8.837, 1.728, 7.165], [5.156, 6.067, 5.824], [8.263, 9.516, 8.72], [6.666, 4.734, 7.564], [5.213, 7.354, 9.022], [0.128, 4.676, 11.869], [4.788, 8.552, 5.278], [6.284, 1.896, 12.784], [4.947, 6.009, 9.893], [4.737, 2.256, 7.044], [7.165, 0.542, 10.678], [1.644, 3.34, 8.576], [6.424, 5.077, 5.97], [7.564, 1.03, 12.207], [0.092, 8.59, 13.068], [3.581, 1.98, 13.118], [1.181, 3.539, 12.233], [8.926, 6.031, 7.835], [8.643, 1.626, 8.772], [3.774, 10.405, 6.55], [2.94, 3.403, 12.459], [7.994, 5.639, 11.562], [4.245, 7.67, 7.781], [7.83, 5.786, 5.469], [5.166, 8.62, 9.998], [1.404, 4.589, 6.333], [9.033, 4.528, 12.223], [10.398, 7.437, 12.002], [8.938, 6.659, 6.324], [8.978, 0.225, 6.552], [0.782, 0.522, 12.662], [2.813, 1.052, 8.631], [0.121, 5.116, 10.294], [2.11, 2.222, 9.648], [0.754, 1.617, 10.289], [4.01, 5.905, 11.241], [9.64, 10.312, 10.642], [8.029, 9.513, 7.11], [4.706, 5.793, 15.566], [9.665, 1.664, 23.26], [4.417, 9.497, 22.159], [0.918, 8.058, 23.683], [6.166, 1.662, 23.26], [0.91, 3.462, 18.188], [9.665, 6.913, 23.259], [4.734, 1.466, 18.892], [2.667, 8.381, 21.866], [7.915, 9.5, 22.162], [2.666, 6.91, 23.256], [4.382, 6.892, 19.525], [0.913, 5.618, 23.625], [0.916, 4.247, 22.157], [9.714, 5.809, 19.616], [7.911, 5.62, 23.632], [2.785, 0.297, 19.347], [10.002, 2.096, 18.544], [7.917, 2.812, 23.686], [0.927, 10.114, 19.941], [6.166, 3.133, 21.871], [7.654, 5.216, 15.17], [7.917, 8.062, 23.686], [4.415, 8.059, 23.685], [7.914, 4.25, 22.16], [0.872, 6.948, 19.117], [7.829, 8.37, 18.17], [6.129, 0.193, 19.505], [7.901, 9.604, 20.06], [2.666, 3.13, 21.865], [4.414, 2.809, 23.684], [6.131, 5.797, 19.468], [7.911, 0.371, 23.635], [9.654, 0.411, 21.675], [2.379, 2.233, 18.789], [9.41, 9.691, 17.962], [0.918, 2.809, 23.684], [2.662, 0.406, 21.674], [2.666, 6.034, 19.63], [8.001, 4.446, 20.013], [8.073, 6.954, 19.606], [4.275, 3.292, 18.391], [2.721, 4.805, 18.004], [6.474, 9.759, 17.789], [2.543, 10.238, 17.477], [0.916, 9.497, 22.158], [9.665, 8.385, 21.871], [6.161, 0.41, 21.674], [0.913, 0.368, 23.627], [4.416, 4.248, 22.158], [2.663, 5.656, 21.673], [7.665, 1.566, 19.36], [2.745, 4.07, 14.018], [6.166, 6.91, 23.259], [6.16, 5.659, 21.673], [6.613, 6.71, 15.755], [0.896, 4.489, 20.028], [4.364, 4.444, 20.066], [4.416, 0.368, 23.63], [6.07, 8.133, 14.489], [6.167, 8.383, 21.871], [4.374, 9.723, 20.055], [9.654, 5.66, 21.674], [8.057, 3.141, 18.19], [9.532, 0.382, 19.514], [9.666, 3.134, 21.871], [2.666, 1.661, 23.257], [2.896, 4.876, 15.787], [4.416, 5.617, 23.629], [8.399, 7.763, 16.35], [6.355, 6.887, 17.768], [4.06, 3.12, 16.415], [9.638, 4.674, 17.883], [1.738, 6.49, 15.708], [2.759, 1.276, 15.689], [0.782, 8.587, 16.908], [3.159, 9.494, 10.812], [7.711, 2.376, 16.46], [6.157, 4.14, 18.178], [10.232, 10.303, 15.126], [7.764, 10.461, 15.604], [7.728, 10.247, 13.132], [1.233, 3.45, 16.236], [5.028, 0.855, 14.87], [9.995, 5.215, 15.324], [0.475, 6.065, 12.718], [6.073, 3.459, 14.959], [3.626, 7.817, 14.43], [6.418, 8.386, 12.213]]}, "run_times": ["melt and quench of 2 cells with the learned potential PET-MAD, 64 runs (161 atoms): 2,054 to 5,359 s each on 4 vCPUs (AMD EPYC, Intel Xeon).", "r²SCAN relaxation, 128 runs (161 atoms): 134 to 1,491 s each on 16 vCPUs (AMD EPYC, Intel Xeon).", "HSE06 single point, 4 runs (161 atoms): 350 to 534 s each on 16 vCPUs (AMD EPYC)."]}